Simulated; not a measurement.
{"property": "hyperfine couplings of a paramagnetic defect, as ESR and ENDOR would see them", "host": "β-Si₃N₄", "formula": "Si3N4", "defect": "Hf on a site of Si next to an interstitial O", "symbol": "Hf_Si–O_i", "charge": -1, "spin_S": "1/2", "method": "Every coupling is calculated by DFT, and not measured, in the plane-wave PAW program VASP 6.6.1 (a patched build), with the tensors as in Szász, Hornos, Marsman and Gali (Phys. Rev. B 88, 075202). Each is under its method's name: the screened hybrid HSE06; DD-PBE0, an unscreened hybrid with a share of 1/ε∞ = 0.248 of exact exchange (with ε∞ from r²SCAN in our DFT code); the meta-GGA r²SCAN; or the GGA PBEsol. With less exact exchange a trapped carrier tends to spread further. The cell has 168 sites, on r²SCAN's lattice from our DFT code, with the Γ point alone, a cutoff of 400 eV and the PAW files Hf_sv, N, O and Si_GW. The starting structure and the spin came from an earlier search over sites, shapes and spins, in r²SCAN and HSE06 in our DFT code. HSE06 relaxed it at that spin, aiming at forces under 0.05 eV/Å. Each method was then made self-consistent at that one structure and spin, from HSE06's orbitals. The contact term includes VASP's perturbative term for the core's polarisation at N and O, which VASP finds with a GGA's potential in every method. It leaves out the frozen core's polarisation at Hf and Si. No quadrupole coupling is given for Hf, as the field gradient there depends too much on the PAW file or on spin–orbit coupling. The calculation is scalar-relativistic, with no spin–orbit coupling, and so has no g shift and no orbital term. It has no vibrations either. Nuclear spins, moments and abundances are from EasySpin's table, after Stone (IAEA INDC(NDS)-0658 and 0650).", "lab_check": "For nuclei other than transition-metal guests' own, the method passed its check against 73 measured couplings of 45 centres: HSE06's median error in a coupling's size was 7%, with 65 within 30%. DD-PBE0's was 7%, r²SCAN's 10% and PBEsol's 19%. HSE06's median error in 16 measured quadrupole couplings' sizes was 8%, and 58 of 71 centres had the point group of their source's model. Signs weren't checked, and many of the measured values were read from abstracts or from others' tables. Another 8 measured centres have no finished calculation.", "known_error": "In tests in HSE06 on a few centres, the largest coupling of the atom with the most spin changed by up to 7% in a cell twice as large (5 centres, in SiC, AlN, Si₃N₄ and HfO₂), by up to 3% with a higher cutoff and finer grids (9 centres), and by under 1% when relaxed further (10). In the first two of those tests, weaker couplings changed by up to 11% and 6%. All of those were at the Γ point. For five more centres in smaller cells of InGaZnO₄, In₂O₃ and ZnO, three of them at a mean-value point, the higher cutoff and finer grids changed none by over 4%. In narrower gaps the spin reaches further, and the errors are larger: for Se⁺ in Si, in PBEsol, 512 sites on a mesh changed the nearest Si's coupling by about 20%, and a weaker one by over a factor of two. Each PAW file was tested on a few small radicals or free ions, against all-electron X2C in PySCF in the same functional, with the coupling's operator by our own code. Each isotope below has VASP's error in a for the worst test with s-like spin, and for the worst with pure p or d spin, whose a comes from polarisation alone, where there was such a test. Those errors are percentages of the all-electron HSE06 value, and a positive one lies on the side away from zero. With p or d spin, much of r²SCAN's and PBEsol's difference from HSE06 in a is this error in the core's treatment, so b and the atoms' spins compare the functionals more fairly. The field gradients weren't tested in that way. Quadrupole couplings of B, Zn, Ga, Ge and In may be somewhat off. Searching 61 defects again, with three times the random moves, found a lower state at 7 of their 183 stable charges (4%).", "definitions": "Couplings are for H = S·A·I, with the state's whole spin S, and include the sign of the isotope's magnetic moment. The isotropic part a is the contact term. The axial part b is half of the dipolar principal value of largest size, so an axial tensor has a + 2b along its axis and a − b across it. At g = 2, 28.0 MHz splits a line by 1 mT. Vzz is the electric field gradient's principal value of largest size, and η is |Vxx − Vyy|/|Vzz|. In the methods other than HSE06, b and Vzz are from the principal values whose axes lie nearest to HSE06's. An atom's spin is the net spin, in electrons, of all the space that is nearer to it than to any other atom, so a vacancy's is shared among its neighbours. The parts by angular momentum are those within its PAW sphere, which misses much of a diffuse orbital and can take in some of a neighbour's. Places are in Å from the defect's middle. They and the axes are in the Cartesian frame of the primitive cell below. A small v is a vacancy.", "notes": ["In the search this charge was never the lowest, at any Fermi level in the gap, so it would be seen only out of equilibrium, as after light or irradiation."], "structure_in_HSE06": {"in_words": "One Hf lies on a 4-fold site of Si, with 4 N at 1.99 to 2.08 Å and 1 O at 2.04 Å. One O lies between the sites, with 1 Si at 1.79 Å, 1 Hf at 2.04 Å and 1 N at 2.06 Å. Those two atoms are 2.04 Å apart.", "atoms_as_element_x_y_z_spin": ["Hf 0.96 -0.06 -0.33 -0.01", "O -0.96 0.06 0.33 0.49", "Si -1.19 -1.59 1.01 -0.01", "N 1.02 0.85 -2.10 0.00", "N 1.28 0.92 1.40 0.01", "N 2.52 -1.39 -0.39 0.00", "N -0.30 -1.70 -0.51 0.47"]}, "spin_on_all_atoms_by_element": {"HSE06": {"Hf": -0.01, "N": 0.53, "O": 0.49, "Si": 0.0}, "DD-PBE0": {"Hf": -0.01, "N": 0.53, "O": 0.49, "Si": 0.0}, "r²SCAN": {"Hf": -0.01, "N": 0.55, "O": 0.47, "Si": 0.0}, "PBEsol": {"Hf": -0.01, "N": 0.54, "O": 0.45, "Si": 0.01}}, "isotopes": {"¹⁷O": {"I": "5/2", "γ/2π_MHz/T": -5.774, "Q_barn": -0.0256, "natural_abundance_percent": 0.038, "tests_on_radicals": {"with s-like spin": {"all_electron_a_in_HSE06_MHz": -275, "VASP's_error_percent": {"HSE06": 3, "r²SCAN": 15, "PBEsol": 6}}, "with pure p spin": {"all_electron_a_in_HSE06_MHz": -58.8, "VASP's_error_percent": {"HSE06": 5, "r²SCAN": 69, "PBEsol": 19}}, "VASP's_error_in_b_in_HSE06_percent": 2}}, "¹⁷⁷Hf": {"I": "7/2", "γ/2π_MHz/T": 1.728, "Q_barn": 3.37, "natural_abundance_percent": 18.6, "tests_on_radicals": {"with pure d spin": "none", "with s-like spin": {"all_electron_a_in_HSE06_MHz": 511, "VASP's_error_percent": {"HSE06": 10, "r²SCAN": 10, "PBEsol": 12}}, "VASP's_error_in_b_in_HSE06_percent": -7}}, "¹⁴N": {"I": "1", "γ/2π_MHz/T": 3.078, "Q_barn": 0.02044, "natural_abundance_percent": 99.632, "tests_on_radicals": {"with s-like spin": {"all_electron_a_in_HSE06_MHz": 127, "VASP's_error_percent": {"HSE06": 2, "r²SCAN": 13, "PBEsol": 5}}, "with pure p spin": {"all_electron_a_in_HSE06_MHz": 26.2, "VASP's_error_percent": {"HSE06": 6, "r²SCAN": 67, "PBEsol": 22}}, "VASP's_error_in_b_in_HSE06_percent": 3}}, "²⁹Si": {"I": "1/2", "γ/2π_MHz/T": -8.465, "natural_abundance_percent": 4.6832, "tests_on_radicals": {"with s-like spin": {"all_electron_a_in_HSE06_MHz": -416, "VASP's_error_percent": {"HSE06": 1, "r²SCAN": -5, "PBEsol": 2}}, "with pure p spin": {"all_electron_a_in_HSE06_MHz": -145, "VASP's_error_percent": {"HSE06": 3, "r²SCAN": -15, "PBEsol": 8}}, "VASP's_error_in_b_in_HSE06_percent": -1}}}, "about_the_shells": "No symmetry was imposed on the runs. The approximate point group has those of the crystal's operations that keep the nearby atoms within 0.07 Å (0.2 Å in a flexible network, if its bonds match), and the main spins and their couplings within 15%, in HSE06 or on a mesh if one was run. Spins and tensors are averaged over it, since the supercell and its k-point often have less symmetry than the defect. Where they split like nuclei by more than that, the group found is too low. A shell is the nuclei of one element that lie about as far from the defect's middle and whose principal values match within about 5% of the largest, by symmetry or by chance. Its values are their mean, and its place, neighbours and axis are those of one of them. Only the defect's own atoms, those with the most spin and the most strongly coupled are given, and none that lies nearly as close to the defect's image in the next cell. The values are for one frozen structure, whose spin can be gathered on fewer atoms than ESR finds. A real centre that hops or tunnels between like distortions shows their average, and one on another of the host's sites may differ.", "approximate_point_group": "C1", "shells": [{"nucleus": "¹⁷O", "count": 1, "role": "the defect's own and the one with the most spin in HSE06", "place_Å": "-0.96 0.06 0.33", "neighbours": "1 Si at 1.79 Å, 1 Hf at 2.04 Å and 1 N at 2.06 Å", "spin_on_each_atom": {"HSE06": 0.489, "DD-PBE0": 0.489, "r²SCAN": 0.467, "PBEsol": 0.451}, "spin_in_its_sphere_in_HSE06": {"s": 0.008, "p": 0.42}, "isotropic_a_MHz": {"HSE06": -39.2, "DD-PBE0": -38.5, "r²SCAN": -64.2, "PBEsol": -25.0}, "core's_part_of_a_in_HSE06_MHz": 70.4, "axial_b_MHz": {"HSE06": -81.0, "DD-PBE0": -81.0, "r²SCAN": -77.2, "PBEsol": -71.7}, "principal_values_in_HSE06_MHz": [-201, 42.4, 41.2], "axis_of_b_in_HSE06": "-0.16 0.75 0.64", "quadrupole_coupling_eQVzz/h_MHz": {"HSE06": -6.18, "DD-PBE0": -6.2, "r²SCAN": -5.68, "PBEsol": -5.06}, "η_in_HSE06": 0.47}, {"nucleus": "¹⁷⁷Hf", "count": 1, "role": "the defect's own", "place_Å": "0.96 -0.06 -0.33", "from_the_nearest_atom_with_the_most_spin_Å": 2.04, "neighbours": "4 N at 1.99 to 2.08 Å and 1 O at 2.04 Å", "spin_on_each_atom": {"HSE06": -0.013, "DD-PBE0": -0.013, "r²SCAN": -0.011, "PBEsol": -0.005}, "spin_in_its_sphere_in_HSE06": {"s": -0.001, "d": -0.013}, "isotropic_a_MHz": {"HSE06": -30.6, "DD-PBE0": -30.8, "r²SCAN": -27.5, "PBEsol": -19.8}, "axial_b_MHz": {"HSE06": 1.54, "DD-PBE0": 1.55, "r²SCAN": 1.65, "PBEsol": 1.97}, "principal_values_in_HSE06_MHz": [-32.8, -31.6, -27.6], "axis_of_b_in_HSE06": "-0.14 0.78 0.61"}, {"nucleus": "¹⁴N", "count": 1, "place_Å": "-0.30 -1.70 -0.51", "from_the_nearest_atom_with_the_most_spin_Å": 2.06, "neighbours": "2 Si at 1.70 to 1.78 Å and 1 Hf at 2.08 Å", "spin_on_each_atom": {"HSE06": 0.466, "DD-PBE0": 0.467, "r²SCAN": 0.471, "PBEsol": 0.442}, "spin_in_its_sphere_in_HSE06": {"s": 0.012, "p": 0.335}, "isotropic_a_MHz": {"HSE06": 14.8, "DD-PBE0": 14.5, "r²SCAN": 27.8, "PBEsol": 10.4}, "core's_part_of_a_in_HSE06_MHz": -26.0, "axial_b_MHz": {"HSE06": 25.7, "DD-PBE0": 25.7, "r²SCAN": 26.2, "PBEsol": 23.6}, "principal_values_in_HSE06_MHz": [66.2, -11.0, -10.8], "axis_of_b_in_HSE06": "-0.36 0.91 0.20", "quadrupole_coupling_eQVzz/h_MHz": {"HSE06": 1.88, "DD-PBE0": 1.88, "r²SCAN": 1.88, "PBEsol": 1.7}, "η_in_HSE06": 0.79}, {"nucleus": "²⁹Si", "count": 1, "place_Å": "-1.19 -1.59 1.01", "from_the_nearest_atom_with_the_most_spin_Å": 1.79, "neighbours": "4 N at 1.76 to 1.85 Å and 1 O at 1.79 Å", "spin_on_each_atom": {"HSE06": -0.01, "DD-PBE0": -0.01, "r²SCAN": -0.01, "PBEsol": -0.006}, "spin_in_its_sphere_in_HSE06": {"s": -0.003, "p": -0.005, "d": -0.001}, "isotropic_a_MHz": {"HSE06": 28.0, "DD-PBE0": 28.1, "r²SCAN": 24.7, "PBEsol": 20.6}, "axial_b_MHz": {"HSE06": -1.19, "DD-PBE0": -1.2, "r²SCAN": -1.09, "PBEsol": -0.94}, "principal_values_in_HSE06_MHz": [29.5, 28.9, 25.6], "axis_of_b_in_HSE06": "-0.30 0.70 0.65"}, {"nucleus": "²⁹Si", "count": 1, "place_Å": "-1.21 -1.87 -1.93", "from_the_nearest_atom_with_the_most_spin_Å": 2.98, "neighbours": "4 N at 1.70 to 1.74 Å", "spin_on_each_atom": {"HSE06": 0.008, "DD-PBE0": 0.008, "r²SCAN": 0.007, "PBEsol": 0.011}, "spin_in_its_sphere_in_HSE06": {"s": -0.002, "p": -0.002, "d": 0.007}, "isotropic_a_MHz": {"HSE06": 16.4, "DD-PBE0": 16.4, "r²SCAN": 17.6, "PBEsol": 12.9}, "axial_b_MHz": {"HSE06": -0.91, "DD-PBE0": -0.91, "r²SCAN": -0.95, "PBEsol": -1.01}, "principal_values_in_HSE06_MHz": [17.9, 16.7, 14.6], "axis_of_b_in_HSE06": "-0.45 0.74 0.49"}, {"nucleus": "¹⁴N", "count": 1, "place_Å": "1.41 -3.56 -1.85", "from_the_nearest_atom_with_the_most_spin_Å": 4.84, "neighbours": "3 Si at 1.73 to 1.75 Å", "spin_on_each_atom": {"HSE06": 0.02, "DD-PBE0": 0.02, "r²SCAN": 0.024, "PBEsol": 0.028}, "spin_in_its_sphere_in_HSE06": {"s": 0.001, "p": 0.014}, "isotropic_a_MHz": {"HSE06": 2.59, "DD-PBE0": 2.59, "r²SCAN": 3.27, "PBEsol": 2.36}, "core's_part_of_a_in_HSE06_MHz": -1.05, "axial_b_MHz": {"HSE06": 1.21, "DD-PBE0": 1.2, "r²SCAN": 1.41, "PBEsol": 1.49}, "principal_values_in_HSE06_MHz": [5.0, 1.4, 1.37], "axis_of_b_in_HSE06": "-0.60 0.72 0.35", "quadrupole_coupling_eQVzz/h_MHz": {"HSE06": -2.38, "DD-PBE0": -2.39, "r²SCAN": -2.29, "PBEsol": -2.17}, "η_in_HSE06": 0.04}, {"nucleus": "¹⁴N", "count": 1, "place_Å": "-1.42 -3.57 -1.95", "from_the_nearest_atom_with_the_most_spin_Å": 4.31, "neighbours": "3 Si at 1.71 to 1.72 Å", "spin_on_each_atom": {"HSE06": 0.015, "DD-PBE0": 0.015, "r²SCAN": 0.018, "PBEsol": 0.021}, "spin_in_its_sphere_in_HSE06": {"s": 0.001, "p": 0.01}, "isotropic_a_MHz": {"HSE06": 2.1, "DD-PBE0": 2.12, "r²SCAN": 2.5, "PBEsol": 1.87}, "core's_part_of_a_in_HSE06_MHz": -0.77, "axial_b_MHz": {"HSE06": 0.97, "DD-PBE0": 0.97, "r²SCAN": 1.14, "PBEsol": 1.22}, "principal_values_in_HSE06_MHz": [4.05, 1.16, 1.11], "axis_of_b_in_HSE06": "0.42 0.57 0.71", "quadrupole_coupling_eQVzz/h_MHz": {"HSE06": -2.32, "DD-PBE0": -2.33, "r²SCAN": -2.28, "PBEsol": -2.1}, "η_in_HSE06": 0.17}, {"nucleus": "¹⁴N", "count": 1, "place_Å": "1.28 0.92 1.40", "from_the_nearest_atom_with_the_most_spin_Å": 2.63, "neighbours": "2 Si at 1.68 to 1.69 Å and 1 Hf at 2.02 Å", "spin_on_each_atom": {"HSE06": 0.007, "DD-PBE0": 0.007, "r²SCAN": 0.009, "PBEsol": 0.012}, "spin_in_its_sphere_in_HSE06": {"p": 0.005}, "isotropic_a_MHz": {"HSE06": 0.84, "DD-PBE0": 0.84, "r²SCAN": 0.96, "PBEsol": 0.81}, "core's_part_of_a_in_HSE06_MHz": -0.38, "axial_b_MHz": {"HSE06": 0.64, "DD-PBE0": 0.64, "r²SCAN": 0.73, "PBEsol": 0.86}, "principal_values_in_HSE06_MHz": [2.13, 0.31, 0.09], "axis_of_b_in_HSE06": "0.73 0.23 0.64", "quadrupole_coupling_eQVzz/h_MHz": {"HSE06": 1.77, "DD-PBE0": 1.78, "r²SCAN": 1.74, "PBEsol": 1.61}, "η_in_HSE06": 0.29}], "agreement_between_methods": {"about": "Each is against HSE06. The overlap is 1 − Σ|s − s′|/Σ(|s| + |s′|) over all atoms, and is 1 where their spins are the same. The counts and the mean are over the shells above that have a principal value of 5 MHz or more in HSE06, and the mean is of the changes' sizes, in the principal value whose axis lies nearest to that of HSE06's largest. DD-PBE0 has nearly HSE06's share of exact exchange in this host, so their agreement is little test.", "DD-PBE0": {"overlap_of_the_atoms'_spins": 1.0, "shells_with_the_same_sign_of_a": "6 of 6", "same_strongest_shell": true, "mean_change_in_the_largest_principal_value_percent": 0}, "r²SCAN": {"overlap_of_the_atoms'_spins": 0.98, "shells_with_the_same_sign_of_a": "6 of 6", "same_strongest_shell": true, "mean_change_in_the_largest_principal_value_percent": 13}, "PBEsol": {"overlap_of_the_atoms'_spins": 0.94, "shells_with_the_same_sign_of_a": "6 of 6", "same_strongest_shell": true, "mean_change_in_the_largest_principal_value_percent": 18}}, "host_crystal": {"space_group": "P6_3/m", "primitive_cell_Å": ["0.0000 0.0000 -2.9061", "3.8027 -6.5865 0.0000", "-7.6055 0.0000 0.0000"], "supercell_matrix": [[0, 2, 1], [0, 1, -1], [-4, -1, 0]], "nearest_image_Å": 13.2}, "run_times": ["a rough start in PBEsol or PBEsol+U, an HSE06 relaxation, and the couplings in HSE06 and then in the three other methods, in VASP (169 atoms): 4,595 s on 16 vCPUs (AMD EPYC)."]}